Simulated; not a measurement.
{"material": "amorphous Bi₆₃W₃₇ oxide", "family": "optical oxide films and glasses", "design": {"base": "Bi", "second": "W", "second_percent": 37, "third": null, "third_percent": 0, "fourth": null, "fourth_percent": 0}, "nominal_atomic_percent": {"Bi": 20.62, "O": 67.27, "W": 12.11}, "method": "One cell of this glass, which learned potentials quenched from the melt and DFT then relaxed. One cell's values scatter about the glass's. Springs kept the hot anions from pairing. So fast a quench leaves more disorder than a real glass has, and the composition may really crystallise or unmix. VASP then calculated the cells in r²SCAN+rVV10 at one k-point, without spin. A cell counts as relaxed if no force is over 0.15 eV/Å. A learned potential proposes how the ions follow a strain or a field, and directions in which it slides are pinned. That can leave one cell's modulus a fifth too high. The moduli are Voigt's averages, an upper bound. Neighbours are counted within 1.32 times the cation's usual distance to its three nearest anions, and their means are over the cations. The mean bond length averages each kind of bond's median. The formation energy is from the elements' crystals and molecules, whose runs had their own cutoff and k-meshes, with no correction. The electrons' responses are plain r²SCAN's. ε∞ and the Born charges are from our DFT code, by perturbation theory on a 3×3×3 mesh, and the ions' part of κ from its r²SCAN+rVV10 forces at one k-point. For the charges and the ions' part, our DFT code first relaxed each cell's atoms and volume again, in r²SCAN+rVV10. ε∞, the other values and any relaxed structure shown are of the cells as VASP had relaxed them. The spectrum is VASP's, of independent electrons on a 2×2×2 mesh, with the empty bands raised by HSE06's shift. Tauc's line is fitted where α is 30,000 to 200,000 per cm, and no gap is given where it ends well below the cells' lowest transitions. The index is at 633 nm, from our DFT code's ε∞, with that spectrum's dispersion.", "check_against_measurements": {"summary": "Against measurements on dense films and bulk glasses of oxides and oxynitrides, this method's mean error, and its root-mean-square error in a change, were: density 1% low and 5% (45 cases); Young's modulus 18% low and 21% (29 cases); index 1% high and 3% (34 cases); dielectric constant κ 3% low and 37% (76 cases); Tauc gap 13% low and 23% (31 cases, and 1 with no value). Over amorphous materials of all sorts, they were 1% high and 2% for 50 bond lengths, and 1% high and 13% for 53 coordination numbers. No formation energy or thermal conductivity was compared. Those cases had ε∞, the Born charges and the forces from VASP, so the index and κ with our DFT code's haven't been compared with measurements.", "properties": {"density": {"bar": "met", "least_change_taken_as_resolved": "12%"}, "Young's modulus": {"bar": "missed, with an error in a change of 21% (23% among films), against a bar of 11% and 64% for predicting no change", "least_change_taken_as_resolved": "26%"}, "refractive index": {"bar": "missed, with an error in a change of 4.1% among films, against a bar of 3.5% and 19% for predicting no change", "least_change_taken_as_resolved": "7%"}, "dielectric constant κ": {"bar": "missed, with an error in a change of 37% (45% among films), against a bar of 15% and 90% for predicting no change", "least_change_taken_as_resolved": "57%"}, "Tauc gap": {"bar": "missed, with an error in a change of 23%, against a bar of 9% and 39% for predicting no change", "least_change_taken_as_resolved": "26%"}, "mean bond length": {"bar": "missed, with an error in a change of 2.7% among films, against a bar of 2% and 22% for predicting no change", "least_change_taken_as_resolved": "4%"}, "mean coordination number": {"bar": "missed, with an error in a change of 13% (15% among films), against a bar of 10% and 69% for predicting no change", "least_change_taken_as_resolved": "17%"}}}, "atoms_in_the_cell": {"Bi": 20, "O": 66, "W": 12}, "density_g_per_cm3": 7.391, "youngs_modulus_gpa": null, "mean_coordination": 5.375, "mean_bond_length_angstrom": 2.145, "formation_energy_ev_per_atom": -1.823, "static_dielectric_constant": 16.45, "refractive_index": 2.128, "tauc_gap_ev": 3.92, "bulk_modulus_gpa": null, "shear_modulus_gpa": null, "electronic_dielectric_constant": 4.277, "hse06_gap_between_levels_at_gamma_ev": 3.982, "failures": [], "structure_from_the_learned_potential": {"cubic_cell_side_angstrom": 12.172, "positions_angstrom": {"Bi": [[2.762, 8.201, 1.512], [4.594, 2.992, 5.087], [11.902, 9.326, 2.525], [5.279, 4.2, 8.455], [2.097, 3.263, 7.498], [8.511, 4.571, 6.609], [8.646, 7.712, 4.033], [4.303, 8.175, 10.066], [7.432, 0.95, 1.802], [10.986, 11.539, 11.656], [0.675, 7.946, 10.779], [2.655, 6.909, 6.908], [4.602, 0.265, 7.478], [6.873, 4.499, 0.438], [4.737, 11.705, 3.769], [10.58, 1.808, 5.812], [1.36, 2.323, 3.619], [0.245, 5.958, 2.233], [10.941, 8.864, 6.941], [8.349, 10.367, 9.758]], "O": [[10.673, 7.282, 11.573], [4.198, 5.901, 10.957], [5.96, 9.217, 7.588], [10.401, 4.541, 2.304], [0.927, 11.288, 11.39], [8.95, 0.691, 10.136], [1.126, 5.824, 11.074], [7.551, 7.274, 6.039], [8.445, 6.564, 0.773], [2.445, 0.492, 8.889], [3.833, 10.364, 9.615], [0.971, 0.998, 1.25], [7.566, 9.87, 4.633], [1.198, 5.33, 7.156], [2.943, 3.741, 0.334], [2.921, 10.906, 6.601], [7.244, 11.143, 11.753], [1.155, 10.198, 9.028], [8.418, 8.277, 8.652], [12.159, 10.472, 6.087], [6.087, 6.491, 8.442], [6.631, 2.464, 0.689], [0.45, 7.533, 6.538], [11.476, 2.565, 4.114], [0.949, 1.022, 6.281], [9.188, 0.123, 4.857], [10.628, 9.854, 0.686], [1.84, 10.394, 1.627], [10.293, 6.536, 6.885], [3.812, 3.041, 2.964], [7.728, 3.43, 10.138], [8.902, 2.413, 7.761], [3.757, 5.701, 3.702], [2.521, 6.06, 1.194], [1.527, 4.255, 2.714], [2.763, 3.883, 9.763], [6.449, 4.044, 6.709], [8.967, 5.442, 4.556], [3.667, 4.925, 7.31], [1.195, 7.777, 3.153], [10.402, 10.392, 10.017], [11.205, 4.026, 6.587], [8.336, 8.878, 11.442], [3.205, 12.056, 11.594], [5.095, 5.037, 1.442], [5.806, 10.718, 1.85], [6.438, 1.253, 8.808], [6.114, 1.038, 3.44], [2.453, 3.279, 5.35], [1.692, 11.557, 4.12], [7.603, 4.502, 2.492], [8.925, 3.053, 5.114], [3.521, 0.354, 2.181], [4.087, 0.904, 5.36], [8.954, 2.217, 2.642], [5.601, 8.632, 0.006], [6.56, 12.048, 6.195], [10.367, 7.769, 2.236], [4.206, 2.422, 7.479], [8.903, 10.619, 7.153], [2.73, 8.473, 11.43], [2.632, 7.431, 8.898], [10.232, 8.694, 4.963], [11.879, 5.767, 4.459], [0.704, 8.175, 0.762], [8.053, 9.084, 1.766]], "W": [[11.756, 5.73, 6.216], [1.423, 11.52, 5.846], [2.273, 12.018, 0.981], [2.719, 4.923, 11.197], [8.053, 11.201, 5.699], [8.018, 1.932, 9.253], [9.455, 7.956, 0.474], [3.522, 4.721, 2.293], [2.268, 11.229, 9.904], [9.103, 3.922, 3.284], [6.767, 9.79, 0.679], [7.007, 7.817, 7.656]]}}, "structure_relaxed_by_dft": {"cubic_cell_side_angstrom": 11.869, "positions_angstrom": {"Bi": [[2.356, 8.535, 1.384], [4.764, 2.549, 4.942], [11.091, 9.318, 3.048], [5.282, 3.882, 8.37], [2.153, 3.039, 7.318], [8.39, 4.323, 6.357], [8.286, 7.195, 3.773], [4.269, 7.986, 9.783], [6.898, 1.062, 1.525], [10.593, 11.288, 11.551], [0.686, 7.68, 10.201], [2.721, 6.662, 6.681], [4.554, 11.862, 7.412], [6.615, 4.709, 0.492], [4.492, 11.132, 3.622], [10.434, 1.621, 5.555], [1.433, 2.484, 3.428], [0.197, 6.066, 1.95], [10.644, 8.605, 6.809], [8.171, 10.084, 9.461]], "O": [[10.229, 6.96, 11.294], [4.26, 5.763, 10.678], [5.818, 8.829, 7.438], [10.245, 4.381, 1.98], [0.816, 11.475, 10.951], [9.034, 0.64, 10.042], [1.231, 5.57, 10.892], [7.308, 6.773, 5.895], [8.091, 6.482, 1.113], [2.362, 0.415, 8.588], [3.916, 10.215, 9.303], [1.109, 1.692, 0.904], [7.102, 9.63, 4.597], [1.247, 5.093, 6.849], [3.111, 3.91, 0.621], [2.78, 10.316, 6.682], [7.137, 10.911, 11.406], [1.109, 9.762, 8.959], [8.402, 8.022, 8.359], [11.858, 10.192, 5.764], [6.124, 6.181, 8.448], [6.073, 2.659, 0.546], [0.507, 7.331, 6.349], [11.09, 2.595, 3.79], [1.015, 0.889, 5.66], [9.056, 11.814, 4.516], [10.034, 9.529, 0.869], [0.832, 10.754, 1.533], [10.053, 6.343, 6.743], [3.932, 3.336, 3.012], [7.809, 3.382, 9.804], [8.849, 2.099, 7.49], [3.682, 5.931, 4.077], [2.555, 6.394, 1.464], [1.604, 4.484, 2.763], [2.9, 3.452, 9.707], [6.309, 3.819, 6.503], [8.946, 5.166, 4.345], [3.645, 4.719, 7.329], [0.86, 7.964, 3.024], [10.195, 9.999, 9.941], [10.951, 3.822, 6.314], [7.903, 8.534, 11.132], [3.155, 11.561, 11.397], [5.129, 5.528, 1.771], [5.424, 10.68, 1.568], [6.453, 1.072, 8.79], [5.741, 0.984, 3.372], [2.589, 3.119, 5.226], [2.051, 10.524, 3.952], [7.503, 4.17, 2.417], [8.689, 2.759, 4.845], [3.119, 0.321, 2.239], [3.776, 0.481, 5.315], [8.837, 1.934, 2.213], [5.254, 8.404, 0.013], [6.508, 0.14, 6.069], [10.023, 7.521, 2.328], [4.225, 2.161, 7.355], [8.726, 10.378, 6.971], [2.576, 8.583, 10.951], [2.535, 7.146, 8.722], [9.828, 8.433, 4.819], [11.627, 5.707, 4.234], [0.535, 8.046, 0.459], [7.594, 8.947, 1.831]], "W": [[11.503, 5.554, 5.972], [1.581, 11.028, 5.573], [1.936, 0.146, 0.861], [2.824, 4.714, 10.957], [7.839, 10.948, 5.508], [8.049, 1.801, 9.071], [9.145, 7.807, 0.485], [3.534, 5.074, 2.566], [2.254, 10.905, 9.697], [9.104, 3.553, 3.023], [6.459, 9.586, 0.601], [6.924, 7.457, 7.499]]}}, "notes_on_the_results": {"why_null": "Values of youngs_modulus_gpa, bulk_modulus_gpa and shear_modulus_gpa that aren't known to be sound are left out."}, "run_times": ["r²SCAN response to a field in our DFT code, 6 runs (98 atoms): 35 to 42 s each on one H100.", "r²SCAN+rVV10 relaxation in our DFT code, 3 runs (98 atoms): 72 to 269 s each on 8 vCPUs (AMD EPYC, Intel Xeon).", "r²SCAN+rVV10 force constants in our DFT code, along moves proposed by the learned potential PET-MAD-S 1.6, 3 runs (98 atoms): 149 to 206 s each on 8 vCPUs (AMD EPYC)."]}